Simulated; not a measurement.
{"formula": "Zr6IrBi2", "space_group": "P-62m", "property": "orbital make-up of the electronic states", "method": {"name": "r²SCAN, with Löwdin's projections of the states", "program": "our DFT code", "known_error": "In our tests on 61 crystals, our DFT code and VASP agreed within 0.05 eV on a centre and 1 point on a share nine times in ten, but another choice of orbitals often changes a share by 10 to 60% of itself, and typically moves a centre by 0.1 eV, or by 0.3 for an early metal's d and 0.7 for a metal's p."}, "notes": ["Our DFT code projects the states on free atoms' orbitals, made orthogonal by Löwdin's method, and our own script averages over energy, so counts and shares are approximate.", "A shell's centre is the mean energy of the middle 80% of its filled states, over all its element's atoms, and its marks are the means around their 10% and 90% points. Its count includes its share of the bonds, so a formally empty shell has one too.", "Energies are from the Fermi level, and states are counted down to −12 eV, or −17 for Zr 4d, Bi 6s and Bi 6p. A shell may have gaps between its marks, so its centre is a mean and needn't be a level. Weight in a distant band can pull a mark far out, and the centre too.", "Densities of states are of both spins, and are converged to about 5%, except beside narrow peaks and in dips. Those at the Fermi level are averaged over about 0.1 eV, so beside a steep edge they take in its tail.", "The rest of the states lies in shells that aren't named, such as most elements' outer s, or in no orbital, as between the atoms. Most metals' empty p shells aren't projected on, so their neighbours' counts and shares take in part of that weight.", "These states are calculated without spin–orbit coupling, which would split Bi 6p and Ir 5d."], "structure": {"cell": {"a": 7.981, "c": 3.693}, "sites": [["Zr", "3f", 0.3986, 0, 0], ["Zr", "3g", 0.7549, 0, 0.5], ["Ir", "1a", 0, 0, 0], ["Bi", "2d", "1/3", "2/3", 0.5]], "relaxed_in": "r²SCAN", "starting_structure": "a calculated one from the Open Quantum Materials Database"}, "values": {"filled_shells": {"Zr 4d": {"electrons_per_atom": 3.1, "centre_eV": -1.76, "lower_mark_eV": -4.3, "upper_mark_eV": -0.3}, "Ir 5d": {"electrons_per_atom": 7.8, "centre_eV": -3.35, "lower_mark_eV": -4.1, "upper_mark_eV": -2.0}, "Bi 6s": {"electrons_per_atom": 1.6, "centre_eV": -11.75, "lower_mark_eV": -12.3, "upper_mark_eV": -9.8}, "Bi 6p": {"electrons_per_atom": 3.6, "centre_eV": -3.53, "lower_mark_eV": -5.0, "upper_mark_eV": -1.5}}, "states_at_the_fermi_level_per_eV_per_atom": 0.6, "mean_states_per_eV_per_atom_in_ranges_from_the_fermi_level": {"−1.5 to 0 eV": 1.03, "−0.3 to 0 eV": 0.78, "0 to 0.3 eV": 0.6, "0 to 1.5 eV": 0.71}, "shares_at_the_fermi_level_percent": {"Zr 4d": 83, "Ir 5d": 6, "Bi 6p": 2, "the rest": 9}, "states_at_the_fermi_level_per_eV_per_atom_of_its_element": {"Zr 4d": 0.75, "Ir 5d": 0.3, "Bi 6s": 0.005, "Bi 6p": 0.052}}, "ground_state": {"method": "r²SCAN", "program": "our DFT code", "energy_above_hull_meV_per_atom": 0, "magnetic_order": "none"}, "notes_on_the_results": {"notes": ["Within 1.5 eV of the Fermi level the density of states, per eV and atom and averaged over about 0.1 eV, is highest (1.29) at −0.40 eV. It stays above half of that from −1.58 to −0.03 eV, which reaches beyond those 1.5 eV. Within 1.5 eV of the Fermi level it is lowest (0.51) at +0.75 eV."]}, "run_times": {"this_property": ["Our DFT code, r²SCAN single point with density of states (9 atoms, 250 k-points, 1,800-point k-mesh for the density of states): 26 s on 16 vCPUs (AMD EPYC)."]}}